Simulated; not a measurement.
{"formula": "Ca3AuZn3", "space_group": "C2/m", "property": "optical response and colour of a metal", "method": {"name": "r²SCAN", "program": "dft", "known_error": "In our tests on 21 metals, its reflectance near 633 nm missed the measured one by 4 percentage points in the median, but by 19 to 28 in copper, TiN and AuAl₂, and in an earlier test by 38 in VN."}, "notes": ["The spectrum is that of independent particles, without local fields or spin–orbit coupling. The free electrons' damping isn't calculated, but taken as 0.1 eV. The transitions between bands are smeared by 0.1 eV, and their lifetimes, which would smooth peaks and dips, are left out.", "A reflectance is a flat surface's at normal incidence, and the colour is that of its mirror reflection in daylight. They and ε are means over polarisations. The film is free-standing and has that mean ε, and the sunlight is AM1.5G. The sphere is far smaller than the wavelength, and a value for a range is a mean over photon energy.", "The lowest plasmon is taken as the first energy at which ε₁ rises through zero with an ε₂ under 2, or under 5 if that zero is sharp. The strongest peak of energy loss can lie far higher. Over 8 eV ε₁ often grazes zero, so the plasmon can be many eV wide, and another zero could have counted. Its energy hasn't been tested against measurement."], "values": {"unscreened_plasma_energy_of_free_electrons_eV": 3.7, "least_unscreened_plasma_energy_over_polarisations_eV": 2.6, "polarisation_of_plasmon_and_onset": "in the direction in which the crystal conducts best", "lowest_plasmon_eV": 10.88, "interband_onset_eV": null, "reflectance_percent": {"450 nm": 60, "550 nm": 64, "633 nm": 70, "650 nm": 72}, "permittivity_at_633_nm": {"ε1": -10, "ε2": 9.4}, "interband_ε2": {"0.5 eV": 89, "0.75 eV": 52, "1 eV": 30, "1.25 eV": 21, "1.5 eV": 18, "2 eV": 9.0, "3 eV": 5.0, "5 eV": 3.8}, "plasmonic_quality_−ε1/ε2_at_633_nm": 1.1, "colour_CIELAB": {"L*": 84, "a*": 3, "b*": 4, "C*": 5}, "sunlight_absorbed_by_an_opaque_piece_percent": 29, "daylight_through_a_10_nm_film_percent": 41, "width_of_hyperbolic_range_eV": 0.0, "absorption_of_a_small_sphere_in_water_um2_per_um3": {"400 to 700 nm": 32, "700 to 1350 nm": 4.3}, "mean_interband_ε2_from_800_to_2500_nm": 37}, "structure": {"cell": {"a": 10.804, "b": 4.355, "c": 15.101, "beta": 108.64}, "sites": [["Ca", "4i", 0.0365, 0, 0.3863], ["Ca", "4i", 0.1098, 0, 0.9228], ["Ca", "4i", 0.2525, 0, 0.2353], ["Au", "4i", 0.2564, 0, 0.6116], ["Zn", "4i", 0.3672, 0, 0.4626], ["Zn", "4i", 0.405, 0, 0.9229], ["Zn", "4i", 0.4543, 0, 0.7695]], "relaxed_in": "r²SCAN", "starting_structure": "a calculated one from the Alexandria database"}, "ground_state": {"method": "r²SCAN", "program": "dft", "energy_above_hull_meV_per_atom": 51, "magnetic_order": "none"}, "notes_on_the_results": {"notes": ["The free electrons' plasma energy is 3.70 eV (4.4 along b, 3.8 nearly perpendicular to the ab plane and 2.6 at 8° from a). The plasmon is given for light polarised in the direction in which the crystal conducts best. That polarisation's ε₁ first rises through zero at 4.18 eV, but with an ε₂ of 2.5 that is too damped to count as a plasmon. With such a loss a zero counts only if its width is under a fifth of its energy, and this one's width is 1.32 eV. The lowest zero that is sharp, or has little loss, is the plasmon at 10.88 eV.", "Up to 8 eV, the mean ε₂ of the transitions between bands has a local peak of 4.4 at 5.6 eV. For light polarised in the direction in which the crystal conducts best, the ε₂ of the transitions between bands is already over 1 at 0.3 eV, the lowest energy that is looked at, so no onset is given. A clear window, in which it stays under 1 just above the plasmon, is looked for only where the plasmon lies under 5 eV.", "At 633 nm, depending on the polarisation, the reflectance runs from 68 to 72%, a contrast of 4 points.", "Between 0.5 and 5 eV, a small sphere of it in water absorbs with its most prominent peak at 3.47 eV, where its cross-section for each volume is 113 μm² per μm³ and ε is −3.6 + 3.1i for the polarisation that absorbs most. The sphere's plasmon needs ε₁ near −3.5 and a small ε₂.", "From 4.18 eV to 4.95 eV, ε₁ is negative for one polarisation and positive for another, and that is the widest of several such stretches. But to count as hyperbolic it has to be larger in size than ε₂ in both, and no such range is 0.05 eV wide. Within that stretch it comes nearest at 4.50 eV, where ε is −0.79 + 2.4i along a and 1.1 + 3.3i along b."]}, "run_times": {"this_property": ["r²SCAN single point with independent-particle optics (14 atoms, 200 k-points, 100-point k-mesh for the optics, 212 bands, k·p interpolation between the k-points): 81 s on 16 vCPUs (Intel Xeon)."]}}